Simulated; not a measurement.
{"formula": "ZrNi5", "space_group": "F-43m", "property": "relaxed structure and ground state", "method": {"name": "optB88-vdW", "program": "VASP 6.6.1", "in_general": "The crystal is relaxed with density functional theory in VASP, a plane-wave PAW code, using optB88-vdW, a nonlocal van der Waals functional, with spin. DFT starts from a learned potential's guess (PET-MAD or PET-OMat) where that lies near the starting structure, and from the starting structure too where the guess goes far. A few collinear magnetic orders are tried wherever a moment survives, and the relaxation keeps the starting symmetry unless such an order lowers it. All this is at 0 K, for perfectly ordered crystals, without zero-point energy, spin–orbit coupling or a Hubbard U. VASP gives the energies, forces and stresses, and our own optimiser moves the atoms and the cell, with the stress corrected for the finite cutoff."}, "values": {"volume_Å3_per_atom": 12.49, "density_g_per_cm3": 8.52, "formation_energy_eV_per_atom": -0.352, "band_gap_eV": 0.0, "magnetic_order": "none"}, "structure": {"cell": {"a": 6.693}, "sites": [["Zr", "4a", 0, 0, 0], ["Ni", "4c", 0.25, 0.25, 0.25], ["Ni", "16e", 0.624, 0.624, 0.624]], "relaxed_in": "optB88-vdW", "starting_structure": "a calculated one from the Materials Project", "before_relaxation": {"space_group": "F-43m", "cell": {"a": 6.648}, "sites": [["Zr", "4a", 0, 0, 0], ["Ni", "4c", 0.25, 0.25, 0.25], ["Ni", "16e", 0.6235, 0.6235, 0.6235]]}}, "notes_on_the_results": {"notes": ["Relaxed ZrNi₅: space group F-43m, 6 atoms in the primitive cell, 12.49 Å³ per atom, 8.52 g/cm³", "Neighbours: Zr has 16 Ni (12 at 2.78 and 4 at 2.90 Å). Ni1 has 12 Ni at 2.77 Å and 4 Zr at 2.90 Å. Ni2 has 9 Ni (3 at 2.35, 3 at 2.39 and 3 at 2.77 Å) and 3 Zr at 2.78 Å [icosahedron].", "Formation energy: −0.352 eV per atom, from hcp Zr (space group P6_3/mmc) and ferromagnetic fcc Ni (space group Fm-3m).", "Magnetism: no moments. No lower state came from starting with parallel or opposed spins. The first, coarse run had moments, which died in the relaxation.", "Band gap (optB88-vdW): none, so it is a metal. The density of states at the Fermi level, averaged over about 0.1 eV, is 1.22 per eV per atom."]}, "run_times": {"this_calculation": ["VASP, optB88-vdW single point, 15 runs: from 30 s (6 atoms, 432 k-points, light settings) to 5.0 min (12 atoms, 256 k-points, spin-polarised, light settings) on 16 vCPUs, summing to 23 min.", "The learned potential PET-OMat, finite-difference Hessian to precondition DFT's relaxation, 2 runs (6 atoms): 8 to 10 s each on 4 vCPUs (Intel Xeon).", "VASP, optB88-vdW relaxation, 2 runs (6 atoms, 7×7×7 k-mesh, spin-polarised, 3 steps): 3.1 to 4.7 min each on 16 vCPUs (AMD EPYC).", "VASP, optB88-vdW single point with band energies (6 atoms, 9×9×9 k-mesh, bands at 68 k-points): 94 s on 16 vCPUs (AMD EPYC).", "Together these used 8.7 vCPU-hours."]}}